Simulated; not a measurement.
{"formula": "TiN", "space_group": "Fm-3m", "property": "a first look at the mean thermal expansion and, from orthorhombic up, each axis's", "method": {"name": "quasi-harmonic phonons in a learned potential, starting from the crystal as relaxed in r²SCAN", "program": "the learned potential PET-MAD", "settings": {"potential": "PET-MAD"}, "run_in": "PET-MAD", "by_quantity": ["bulk modulus: PET-MAD, Reuss's bound at 300 K, on a structure that the potential relaxed and DFT didn't", "Grüneisen parameter, linear thermal expansion: PET-MAD, quasi-harmonic to first order, on a structure that the potential relaxed and DFT didn't, at 300 K", "heat capacity: PET-MAD, quasi-harmonic to first order, at constant pressure, on a structure that the potential relaxed and DFT didn't, at 300 K", "mean linear thermal expansion: PET-MAD, quasi-harmonic to first order, on a structure that the potential relaxed and DFT didn't"], "in_general": "The potential, not DFT, relaxes the crystal, whose phonons are calculated with it pulled and pushed. Grüneisen's relation gives the expansion, at the volume of 0 K. A potential's phonons can change erratically with strain. Which axis expands most is often wrong. The potential gives the forces and stresses. Our own scripts relax the crystal and take its compliance and force constants by finite differences, phonopy interpolates those, and the scripts sum over the modes.", "caveats": ["This first-order formula was chosen here over the full quasi-harmonic one because it matched measured expansions better, and this crystal may have been among those compared."]}, "structure": {"cell": {"a": 4.232}, "sites": [["Ti", "4a", 0, 0, 0], ["N", "4b", 0.5, 0.5, 0.5]], "relaxed_in": "r²SCAN", "starting_structure": "a measured one from the Crystallography Open Database"}, "values": {"mean_linear_thermal_expansion_at_300_K_by_a_learned_potential_in_10⁻⁶/K": 7.5, "mean_linear_thermal_expansion_from_300_to_1000_K_by_a_learned_potential_in_10⁻⁶/K": 9.1, "mean_Grüneisen_parameter_at_300_K_by_a_learned_potential": 1.67, "thermal_pressure_coefficient_at_300_K_by_a_learned_potential_in_MPa/K": 5.51, "Reuss_bulk_modulus_at_300_K_by_a_learned_potential_in_GPa": "240.9 (and 248.5 at 0 K without vibrations)", "heat_capacity_at_constant_pressure_at_300_K_by_a_learned_potential_in_J/(K·mol_of_atoms)": 19.3, "thermal_expansion_along_a_at_300_K_by_a_learned_potential_in_10⁻⁶/K": 7.5, "thermal_expansion_along_b_at_300_K_by_a_learned_potential_in_10⁻⁶/K": 7.5, "thermal_expansion_along_c_at_300_K_by_a_learned_potential_in_10⁻⁶/K": 7.5}, "notes_on_the_results": {"notes": ["Thermal expansion, quasi-harmonic to first order, in the learned potential PET-MAD, which learned r²SCAN. The potential itself relaxed the crystal, to 9.54 Å³ per atom, and every value here is for that structure, which DFT didn't relax. The phonons are on a dense mesh, with the crystal pulled and pushed a little. It leaves out electrons, spins, defects, melting and other changes of phase, and any anharmonicity beyond the modes' shift with strain.", "At 300 K the mean linear coefficient is 7.5 × 10⁻⁶/K. The mean coefficient is 2.6 at 100 K, 5.8 at 200 K, 8.5 at 400 K, 9.0 at 500 K, 9.4 at 700 K, 9.7 at 1000 K and 9.8 at 1300 K, and averages 9.1 from 300 to 1000 K. The modes and the stiffness are kept as at 0 K, so a real crystal's coefficient usually rises further when hot.", "At 300 K the coefficient is the mean Grüneisen parameter, 1.67, times the heat capacity, 3.30 J/(K cm³), over three times the bulk modulus, 243.2 GPa by Reuss's bound, all at the volume that zero-point motion gives at 0 K. The first two multiply to the thermal pressure coefficient, by which the pressure rises at fixed volume: 5.51 MPa/K.", "The lower half of the modes, at 200 cm⁻¹ on average and with 94% of their kinetic energy on Ti, have a Grüneisen parameter of 1.58, and add 4.3 × 10⁻⁶/K to the mean coefficient. For the upper half (524 cm⁻¹, 94% on N) those are 1.80 and 3.2.", "Zero-point motion changes the static crystal's volume by +0.80%, and warming to 300 K by a further +0.36%. That takes the bulk modulus from the static crystal's 248.5 GPa to 240.9. The heat capacity at 300 K is 19.1 J/(K·mol of atoms) at constant volume, and 19.3 at constant pressure."]}, "run_times": {"this_calculation": ["The learned potential PET-MAD, relaxation (2 atoms): 11 s on 4 vCPUs (AMD EPYC).", "The learned potential PET-MAD, relaxation, and quasi-harmonic phonons in supercells (2-atom unit cell): 29 s on 4 vCPUs (AMD EPYC).", "Together these used 2.7 vCPU-minutes."]}}